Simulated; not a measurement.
{"formula": "La2SiO4Te", "space_group": "Pbcm", "property": "spin–orbit splittings at the band edges", "method": {"name": "r²SCAN with spin–orbit coupling", "program": "dft", "known_error": "In our tests on 11 semiconductors with no atom heavier than tellurium, r²SCAN's split-off energies were typically 5% under the measured ones (in Carrier and Wei, arXiv:cond-mat/0403409), while its gaps are usually too narrow, and its spin splittings have had only one test against measurement (Sakano et al., arXiv:1205.3005)."}, "notes": ["The bands, and so the gap, were made self-consistent with spin–orbit coupling, with no atom moved.", "The crystal has an inversion, which with time reversal keeps every level twofold, so no band's spins are split.", "Coordinates of k are in the reciprocal axes of the conventional cell.", "The remaining notes are on the crystal's structure and ground state.", "The gap in r²SCAN is typically 20 to 30% too narrow, by our tests."], "structure": {"cell": {"a": 6.433, "b": 7.373, "c": 11.386}, "sites": [["La", "4c", 0.1114, 0.25, 0], ["La", "4d", 0.3895, 0.5423, 0.25], ["Si", "4c", 0.6131, 0.25, 0], ["O", "8e", 0.2351, 0.5814, 0.0358], ["O", "8e", 0.4547, 0.2273, 0.613], ["Te", "4d", 0.0986, 0.932, 0.25]], "relaxed_in": "r²SCAN", "starting_structure": "a guess, made by putting other elements into another crystal's structure, and relaxing or resizing it with learned potentials"}, "values": {"r²SCAN_gap_without_the_coupling_eV": 2.42, "r²SCAN_gap_with_the_coupling_eV": 2.35, "valence_top_at": "Γ", "conduction_bottom_at": "zone-boundary point k = (0.5, 0, 0)", "valence_spin_splitting_meV": 0, "valence_spin_splitting_coefficient_α_eV_Å": 0, "conduction_spin_splitting_meV": 0, "conduction_spin_splitting_coefficient_α_eV_Å": 0}, "ground_state": {"method": "r²SCAN", "program": "dft", "energy_above_hull_meV_per_atom": 0, "magnetic_order": "none"}, "notes_on_the_results": {"notes": ["Without the coupling, neither edge is a threefold level that lies clear of the other bands, so no split-off energy is given."]}, "run_times": {"this_property": ["r²SCAN+SOC single point with band energies (32 atoms, 18 k-points, with a search for the band edges over many further k-points): 40 s on 16 vCPUs (AMD EPYC)."]}}